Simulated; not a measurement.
{"formula": "BPSe4", "space_group": "I-4", "property": "Bader charges", "method": {"name": "r²SCAN, with Bader's analysis of the density", "program": "our DFT code", "known_error": "In our tests on over 100 crystals, our DFT code's and VASP's mean charges of an element differed by 0.01 e in the median, and by about 0.3 e at most, in perchlorates, where our DFT code's match a calculation with all the electrons."}, "notes": ["A Bader charge is not an oxidation state: in a salt it's usually smaller, and in an alloy it also counts how the atoms share the space.", "Our own script averages the atoms' charges, and gives any maximum of the density on a bond between two like atoms of a non-metal or metalloid to those atoms.", "The remaining notes are on the crystal's structure and ground state.", "The gap in r²SCAN is typically 20 to 30% too narrow, by our tests."], "structure": {"cell": {"a": 5.707, "c": 8.546}, "sites": [["B", "2a", 0, 0, 0], ["P", "2c", 0, 0.5, 0.25], ["Se", "8g", 0.2113, 0.234, 0.1181]], "relaxed_in": "r²SCAN", "starting_structure": "a calculated one from the Open Quantum Materials Database"}, "values": {"mean_charges_e": {"B": 0.8, "P": 0.45, "Se": -0.31}, "mean_basin_volumes_Å3": {"B": 6.9, "P": 15.4, "Se": 29.2}}, "ground_state": {"method": "r²SCAN", "program": "our DFT code", "energy_above_hull_meV_per_atom": 22, "magnetic_order": "none"}, "run_times": {"this_property": ["Our DFT code, r²SCAN single point with Bader charges (6 atoms, 300 k-points): 12 s on 4 vCPUs (AMD EPYC)."]}}